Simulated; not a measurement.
{"formula": "InI", "space_group": "Cmcm", "property": "band gap", "method": {"name": "HSE06, without phonons or spin–orbit coupling, but for the values that name the coupling", "program": "dft", "known_error": "In our tests on 31 oxides and halides of Zn, Cd, Ga, In, Ge, Sn or Sb, HSE06's gap was nearly always narrower than the measured one, by 0.55 eV on average."}, "notes": ["HSE06's band edges were sought on its k-mesh, at points where the ground state's bands lie at or near their edges, and where its own levels pointed to a narrower gap. So a place that symmetry doesn't fix is usually taken from those bands, and is only rough.", "The change that spin–orbit coupling makes to the gap is from HSE06 made self-consistent with it.", "Coordinates of k are in the reciprocal axes of the conventional cell."], "caution": "The crystal's structure or ground state is in some doubt; see the notes after the results.", "values": {"band_gap_eV": 1.41, "gap_type": "indirect", "valence_top_at": "near k = (0.56, 0, 0)", "conduction_bottom_at": "near k = (0, 1, 0.32)", "least_direct_gap_eV": 1.61, "least_direct_gap_at": "near k = (0, 1, 0.32)", "band_gap_with_spin_orbit_eV": 1.37, "least_direct_gap_with_spin_orbit_eV": 1.53}, "structure": {"cell": {"a": 4.83, "b": 12.651, "c": 4.713}, "sites": [["In", "4c", 0, 0.0995, 0.25], ["I", "4c", 0, 0.353, 0.25]], "relaxed_in": "r²SCAN+rVV10", "starting_structure": "a measured one from the Crystallography Open Database"}, "ground_state": {"method": "r²SCAN+rVV10", "program": "dft", "energy_above_hull_meV_per_atom": 0, "band_gap_eV": 1.23, "band_gap_with_spin_orbit_eV": 1.19, "magnetic_order": "none"}, "notes_on_the_results": {"notes": ["The remaining notes are on the crystal's structure and ground state.", "Learned potentials relaxed some other structures of this formula and put them higher, and DFT didn't calculate them, so one may still be lower."]}, "run_times": {"this_property": ["HSE06 single point with band energies, 2 runs (4 atoms): 6 s (36 k-points, bands at 3 k-points) and 23 s (162 k-points, bands at 9 k-points) on 16 vCPUs (AMD EPYC).", "HSE06+SOC single point with band energies (4 atoms, 36 k-points, bands at 3 k-points): 41 s on 16 vCPUs (AMD EPYC).", "Together these used 19 vCPU-minutes."]}}